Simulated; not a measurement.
{"formula": "AgPdSbSe3", "space_group": "P2_12_12_1", "property": "Bader charges", "method": {"name": "r²SCAN+rVV10, with Bader's analysis of the density", "program": "our DFT code", "known_error": "In our tests on over 100 crystals, our DFT code's and VASP's mean charges of an element differed by 0.01 e in the median, and by about 0.3 e at most, in perchlorates, where our DFT code's match a calculation with all the electrons."}, "notes": ["Sites are numbered by element in the order of the structure's list, and are given only where an element's atoms differ by 0.05 e or more.", "A Bader charge is not an oxidation state: in a salt it's usually smaller, and in an alloy it also counts how the atoms share the space.", "Our own script averages the atoms' charges, and gives any maximum of the density on a bond between two like atoms of a non-metal or metalloid to those atoms.", "The values leave out spin–orbit coupling.", "The remaining notes are on the crystal's structure and ground state.", "r²SCAN+rVV10 puts Cu's and Ag's filled d levels too high, so such a compound's gap is typically 0.6 to 1.1 eV too narrow, and can close."], "caution": "The crystal's structure or ground state is in some doubt; see the notes after the results.", "values": {"mean_charges_e": {"Ag": 0.32, "Pd": 0.14, "Sb": 0.95, "Se": -0.47}, "charges_of_unlike_sites_e": {"Se1": -0.54, "Se2": -0.4, "Se3": -0.47}, "mean_basin_volumes_Å3": {"Ag": 20.2, "Pd": 19.7, "Sb": 24.7, "Se": 25.7}}, "structure": {"cell": {"a": 4.88, "b": 8.28, "c": 14.028}, "sites": [["Ag", "4a", 0.0488, 0.1841, 0.4493], ["Pd", "4a", 0.0247, 0.5944, 0.7402], ["Sb", "4a", 0.0597, 0.1801, 0.1324], ["Se", "4a", 0.1987, 0.1015, 0.9197], ["Se", "4a", 0.2422, 0.3336, 0.7076], ["Se", "4a", 0.3023, 0.444, 0.4012]], "relaxed_in": "r²SCAN+rVV10", "starting_structure": "a calculated one from the Open Quantum Materials Database"}, "ground_state": {"method": "r²SCAN+rVV10", "program": "our DFT code", "energy_above_hull_meV_per_atom": 22, "magnetic_order": "none"}, "notes_on_the_results": {"notes": ["The remaining notes are on the crystal's structure and ground state.", "The crystal's relaxation moved far from the starting structure."]}, "run_times": {"this_property": ["Our DFT code, r²SCAN+rVV10 single point with Bader charges (24 atoms, 72 k-points): 52 s on 16 vCPUs (AMD EPYC)."]}}